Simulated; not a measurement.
{"material": "Li on GaSb(110)", "family": "semiconductors under one contact", "design": {"semiconductor": "GaSb", "face": "(110)", "contact": "Li"}, "name": "Li on GaSb(110)", "semiconductor": "GaSb", "semiconductor_face": "(110)", "contact": "Li", "contact_structure": "bcc", "contact_space_group": "Im-3m", "spin": "none, so any magnetic order is left out", "terminating_element": null, "segregated_element": null, "method": "Periodic cells of alternating semiconductor and contact, each with two interfaces and its own orientation of the contact, which takes the strain. The learned potential PET-MAD chose each cell's endings and arrangement. Our DFT code then relaxed all but the semiconductor's middle in r²SCAN (PAW, 480 eV). A barrier joins r²SCAN's Fermi level to the bulk's HSE06 band edges through the electrostatic potential in that middle, with spin–orbit coupling in the valence edge. It and the interface energy are means of the cell's two interfaces. The interface energy is against the bulk semiconductor and the strained contact, whose strain energy is the learned potential's, at the chemical potentials given, which are in the middle of any range that is left free, and against the pure element for any added atoms. That with no reservoir has each cell at the potentials that favour it least, of those that the two crystals allow. A relaxation has settled once its forces are under 0.12 eV/Å and the next step promises under 0.03 eV, or once they are under 0.35 eV/Å and two steps have gained under 0.03 eV.", "check_against_measurements": {"summary": "The calculated electron barriers were compared with 84 published values, for cleanly laid metals and a few silicides on 16 semiconductors, and their difference between two semiconductors under one contact was 0.42 eV off (root mean square), or 0.38 eV without two partly finished cases. Diamond, SiC, GaN and ZnO were then set aside, as their barriers had been 0.6 to 1.2 eV off in separate checks of changing the contact, and on the other eleven it was 0.30 eV off, against 0.58 eV for predicting none, with barriers that were 0.16 eV too low on average, and nearly 0.4 eV on ZnS, ZnTe and CdTe. The difference between two contacts on one III–V crystal was worse than predicting none, and so was that between two nitrides or other such compounds on Si or Ge. On Ge, counting a later comparison, six of the seven contacts that were calculated under 0.35 eV measure 0.49 to 0.60. The ordered alloys, InAs, GaSb, AlSb, AlP, BP, BAs, BeTe, CdSe, the polar faces of CdS, compound contacts on any of these but Si and Ge, hole barriers, interface energies and the effect of changing the face are unchecked.", "properties": {"electron barrier": {"bar": "missed, with an error in a change of 0.42 eV, against a bar of 0.40 and 1.50 for predicting no change, once two partly finished cases are counted", "least_change_taken_as_resolved": "0.45 eV"}}, "failed": {"a barrier's change between two contacts on one III–V crystal": "an error in a change of 0.22 eV, against a bar of 0.40 and 0.17 for predicting no change", "a barrier's change between two nitrides or other such compounds on Si or Ge": "an error in a change of 0.36 eV, against a bar of 0.40 and 0.26 for predicting no change"}}, "notes": ["every interface is clean and at 0 K; the search lets the outer 3 to 4 Å of each crystal mix, which for a reactive metal can take up most or all of the contact, as that may be only 11 Å thick", "the search is short and can miss the lowest arrangement, and the barriers have no image lowering or band bending", "the k-mesh is shifted to leave out the zone's centre, so states at a band's very edge aren't sampled; a negative barrier means that the Fermi level lies in the band, and its size is rough", "VASP supplied the band edges' small steps from the k-mesh to the true extrema, and the spin–orbit shift"], "caution": "Some of these results are doubtful; see the notes after them.", "electron_barrier_eV": -0.09, "hole_barrier_eV": 0.62, "hse06_band_gap_eV": 0.54, "interface_energy_J_per_m2": -2.49, "interface_energy_with_no_reservoir_J_per_m2": -2.28, "values_are": "means over the cells", "cells_without_a_result": 0, "barrier_standard_error_eV": 0.14, "barrier_standard_error_is": "from the 0.14 eV by which such a contact's cells usually scatter", "chemical_potentials_against_the_elements_eV": {"Ga": -0.23, "Sb": -0.23, "Li": 0.0}, "cells": [{"contact_face": "(110)", "contact_strains_percent": [1.8, 1.8], "area_angstrom2": 53.2, "formula": "Ga20Li35Sb26", "electron_barrier_eV": -0.09, "hole_barrier_eV": 0.62, "interface_energy_J_per_m2": -2.49, "rough_electron_barriers_at_the_semiconductors_upper_and_lower_faces_from_the_field_in_its_middle_eV": [0.0, -0.17], "depth_of_the_deepest_atom_whose_bonding_differs_from_the_bulks_angstrom": 6.5, "k_mesh": [4, 4, 1], "largest_force_eV_per_angstrom": 0.095, "relaxation_settled": true, "thickest_mixed_layer_angstrom": 9.0, "contact_atoms": 35, "contact_atoms_over_3.6_angstrom_from_the_semiconductors": 0, "structure_from_the_learned_potential": {"lattice_angstrom": [[0.0, 6.132, 0.0], [-8.672, 0.0, 0.0], [-1.955, 0.749, 35.527]], "species": ["Sb", "Li", "Sb", "Li", "Li", "Li", "Li", "Ga", "Li", "Li", "Sb", "Sb", "Li", "Li", "Li", "Li", "Sb", "Ga", "Ga", "Sb", "Sb", "Sb", "Ga", "Li", "Ga", "Sb", "Sb", "Ga", "Ga", "Sb", "Sb", "Ga", "Ga", "Sb", "Sb", "Ga", "Ga", "Sb", "Sb", "Ga", "Ga", "Sb", "Sb", "Ga", "Ga", "Sb", "Sb", "Ga", "Ga", "Ga", "Ga", "Sb", "Sb", "Li", "Li", "Li", "Li", "Sb", "Sb", "Li", "Li", "Li", "Li", "Li", "Li", "Li", "Sb", "Sb", "Ga", "Li", "Li", "Li", "Li", "Li", "Li", "Li", "Li", "Li", "Li", "Li", "Li"], "cartesian_positions_angstrom": [[-8.623, 2.017, -16.195], [-7.09, 5.821, -15.538], [-4.472, 4.908, -15.521], [-2.542, 2.89, -15.286], [-6.123, 2.668, -15.052], [-1.862, -0.132, -15.466], [-8.673, 3.484, -13.681], [-8.687, 0.495, -13.554], [-4.353, 0.558, -13.465], [-4.348, 3.641, -13.034], [-2.157, 1.963, -12.472], [-6.541, 1.921, -12.399], [-1.914, 5.237, -11.97], [-6.781, 5.235, -11.964], [-0.045, 1.317, -10.678], [-4.303, 1.302, -10.65], [-4.337, 4.689, -10.029], [-6.522, 3.064, -9.944], [-2.15, 3.12, -9.92], [-0.001, 4.728, -9.856], [-2.169, 1.626, -7.685], [-6.492, 1.542, -7.682], [-4.239, 6.128, -7.654], [-6.503, 4.611, -7.65], [-0.076, 0.039, -7.582], [-4.336, 4.599, -5.42], [0.0, 4.599, -5.42], [-2.168, 3.066, -5.42], [-6.504, 3.066, -5.42], [-2.168, 1.533, -3.252], [-6.504, 1.533, -3.252], [0.0, 0.0, -3.252], [-4.336, 0.0, -3.252], [0.0, 4.599, -1.084], [-4.336, 4.599, -1.084], [-6.504, 3.066, -1.084], [-2.168, 3.066, -1.084], [-6.504, 1.533, 1.084], [-2.168, 1.533, 1.084], [-4.336, 0.0, 1.084], [0.0, 0.0, 1.084], [-4.336, 4.599, 3.252], [0.0, 4.599, 3.252], [-2.168, 3.066, 3.252], [-6.504, 3.066, 3.252], [-2.168, 1.533, 5.42], [-6.504, 1.533, 5.42], [0.0, 0.0, 5.42], [-4.336, 0.0, 5.42], [-2.156, 3.174, 7.543], [-6.504, 3.164, 7.572], [-4.336, 4.675, 7.628], [-8.665, 4.732, 7.707], [-8.655, 1.506, 8.017], [-4.357, 1.294, 8.315], [-2.805, 4.918, 9.988], [-5.781, 5.022, 10.035], [-2.144, 1.802, 9.866], [-6.538, 1.817, 9.931], [-8.631, -0.018, 10.238], [-0.019, 2.883, 11.06], [-4.333, 1.545, 11.305], [-2.311, 3.319, 12.512], [-6.369, 3.417, 12.48], [-1.906, 0.423, 12.17], [-6.72, 0.439, 12.497], [-0.027, 4.785, 13.085], [-4.285, 5.266, 12.651], [-0.068, 1.774, 13.807], [-2.145, 6.296, 14.688], [-1.262, 3.6, 15.27], [-4.967, 0.78, 14.814], [-7.756, -0.162, 15.359], [-4.25, 3.975, 15.01], [-7.037, 2.994, 15.402], [-3.607, 2.038, 17.186], [-2.511, 4.983, 17.599], [-6.508, 1.458, 17.973], [-0.758, 1.475, 17.025], [-5.524, 4.851, 17.505], [0.37, 4.414, 17.942]]}, "structure_relaxed_in_r2scan": {"lattice_angstrom": [[0.0, 6.132, 0.0], [-8.672, 0.0, 0.0], [-1.694, 1.021, 35.953]], "species": ["Sb", "Li", "Sb", "Li", "Li", "Li", "Li", "Ga", "Li", "Li", "Sb", "Sb", "Li", "Li", "Li", "Li", "Sb", "Ga", "Ga", "Sb", "Sb", "Sb", "Ga", "Li", "Ga", "Sb", "Sb", "Ga", "Ga", "Sb", "Sb", "Ga", "Ga", "Sb", "Sb", "Ga", "Ga", "Sb", "Sb", "Ga", "Ga", "Sb", "Sb", "Ga", "Ga", "Sb", "Sb", "Ga", "Ga", "Ga", "Ga", "Sb", "Sb", "Li", "Li", "Li", "Li", "Sb", "Sb", "Li", "Li", "Li", "Li", "Li", "Li", "Li", "Sb", "Sb", "Ga", "Li", "Li", "Li", "Li", "Li", "Li", "Li", "Li", "Li", "Li", "Li", "Li"], "cartesian_positions_angstrom": [[-8.491, 1.844, -16.815], [-7.122, 5.521, -16.189], [-4.513, 4.542, -16.01], [-2.447, 2.632, -15.856], [-6.264, 2.458, -15.349], [-2.036, -0.277, -15.676], [-8.687, 3.257, -14.029], [-8.464, 0.222, -14.119], [-4.548, 0.301, -14.013], [-4.242, 3.305, -13.492], [-2.153, 1.456, -13.366], [-6.557, 1.838, -12.626], [-1.938, 5.054, -12.015], [-6.699, 5.269, -11.796], [-0.372, 1.328, -11.222], [-3.95, 1.187, -11.196], [-4.288, 4.736, -9.97], [-6.48, 3.001, -10.061], [-2.19, 2.944, -10.0], [-0.056, 4.72, -9.883], [-2.175, 1.662, -7.619], [-6.502, 1.578, -7.673], [-4.248, 6.177, -7.647], [-6.503, 4.618, -7.809], [-0.089, 0.058, -7.612], [-4.336, 4.599, -5.42], [0.0, 4.599, -5.42], [-2.168, 3.066, -5.42], [-6.504, 3.066, -5.42], [-2.168, 1.533, -3.252], [-6.504, 1.533, -3.252], [0.0, 0.0, -3.252], [-4.336, 0.0, -3.252], [0.0, 4.599, -1.084], [-4.336, 4.599, -1.084], [-6.504, 3.066, -1.084], [-2.168, 3.066, -1.084], [-6.504, 1.533, 1.084], [-2.168, 1.533, 1.084], [-4.336, 0.0, 1.084], [0.0, 0.0, 1.084], [-4.336, 4.599, 3.252], [0.0, 4.599, 3.252], [-2.168, 3.066, 3.252], [-6.504, 3.066, 3.252], [-2.168, 1.533, 5.42], [-6.504, 1.533, 5.42], [0.0, 0.0, 5.42], [-4.336, 0.0, 5.42], [-2.173, 3.154, 7.568], [-6.535, 3.142, 7.595], [-4.359, 4.66, 7.624], [-8.684, 4.729, 7.705], [-8.685, 1.454, 8.142], [-4.389, 1.236, 8.432], [-2.864, 4.911, 10.073], [-5.8, 5.118, 10.072], [-2.174, 1.805, 9.897], [-6.578, 1.829, 9.966], [-8.668, -0.087, 10.338], [-0.074, 2.756, 11.232], [-4.368, 1.631, 11.402], [-2.306, 3.357, 12.617], [-6.466, 3.475, 12.459], [-1.944, 0.438, 12.222], [-6.802, 0.454, 12.541], [-0.076, 4.813, 13.167], [-4.346, 5.233, 12.611], [-0.158, 1.789, 13.823], [-2.133, 6.246, 14.726], [-1.187, 3.676, 15.39], [-4.878, 0.721, 14.859], [-7.654, -0.202, 15.316], [-4.248, 3.878, 14.96], [-7.037, 2.993, 15.268], [-3.36, 2.029, 17.132], [-2.429, 5.064, 17.628], [-6.286, 1.316, 17.753], [-0.546, 1.474, 16.833], [-5.368, 4.795, 17.384], [0.606, 4.364, 17.914]]}}], "notes_on_the_results": {"notes": ["in cell 1 the two interfaces together are rich in the semiconductor's anions, as the search could choose among a face's endings and add atoms; a real contact with fewer to draw on could have another barrier", "in cell 1 none of the contact's atoms is clear of the semiconductor's, so the Fermi level is the reacted layer's, which needn't be a metal", "at electron barriers under 0.20 eV the Fermi level is inside r²SCAN's own conduction band, whose electrons may hold the barrier up", "in its cell the two crystals have mixed, so the interface isn't abrupt: the barrier there is that of the mixed layer found, and not of the contact's own crystal and face, and the interface energy includes the heat of that reaction, as far as this thin cell and short search let it go", "the search could add or remove atoms at the chemical potentials given, as if from a reservoir, and the interface energy includes what that gained; had the two crystals been their only source, with pure elements left over, the same cells would give −2.28 J/m², or less if those elements reacted in turn", "in cell 1 the thin contact has sheared, changed its structure or lost its order, as most atoms in its middle have left its crystal's sites, and the interface energy includes what that gained", "the calculated gap is 0.2 to 0.4 eV narrower than the measured one"]}, "run_times": ["structure search with the learned potential PET-MAD (81 atoms): 467 s on 16 vCPUs (AMD EPYC).", "r²SCAN relaxation in our DFT code (81 atoms): 127 s on 16 vCPUs (AMD EPYC).", "r²SCAN single point in our DFT code (81 atoms): 239 s on 16 vCPUs (Intel Xeon)."]}